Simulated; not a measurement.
{"material": "amorphous SiO₂/largely crystalline HfO₂ with an oxide layer of 75% Ca and 25% Sc", "family": "dipole layers between amorphous silica and largely crystalline hafnia", "design": {"dopant": "Ca", "codopant": "Sc", "share": 25}, "added_cations_1e14_per_cm2": {"Ca": 5.44, "Sc": 1.81}, "method": "Learned potentials made this structure. NEP89 quenched the two films, and PET-MAD relaxed them, and then, with every mass set to 25 u, melted the middle of the stack at 5000 K, held it at 3200 K for 4.5 ps, cooled it to 1400 K in 9 ps and then to 100 K, and relaxed it. r²SCAN at 500 eV (PAW, Γ point, dipole correction) then relaxed it for up to 12 steps, towards 0.12 eV/Å. Atoms tagged 0 stayed where the potentials put them, and those tagged 2 moved as one body. The undoped stacks' and crystalline oxides' values were calculated beforehand in the DFT code, with the same PAW files. A threshold shift is the vacuum step of a blank, which is the same stack with a layer of HfO₂, less this stack's.", "check_against_measurements": "This method missed its check: for six elements, differences between mean shifts were 0.32 V off, where 0.25 was allowed and predicting no change gives 0.44. That supports a large change's direction, and not its size. The other quantities are unchecked. No measured shift was compared for Ca. Measured with Sc alone, in other stacks: −0.05 V for a whole film of its oxide, with fixed charge taken out (Adachi et al., ECS Transactions 11(4), 157, 2007).", "limits": "There is no silicon channel, gate metal or fixed charge, and the layer was put at the interface by hand. The potentials have no explicit long-range electrostatics. PET-MAD's energies favour large dipoles more than r²SCAN's do, so it probably exaggerates differences between layers. The slab's free faces can set its gap. The melt's height is fixed by an assumed volume for each oxide, which the added thickness mostly repeats.", "note": "This is one small glass. Its step scatters from glass to glass by 0.6 to 1.2 V, depending on the layer, so only the mean of many is a prediction. A state's shares are as the DFT code divides it among the atoms, and another division would give other shares.", "zero_of_the_shifts": "The blank only adds HfO₂ to HfO₂, which should shift nothing, yet its vacuum step lies 0.26 ± 0.05 V from that of the stack with no layer, for an unknown cause. So the zero of these shifts is unsure by about that much, and those from the blank were mostly more negative than the measured ones.", "threshold_shift_of_all_cells_V": {"mean": -0.64, "standard_error": 0.078, "cells": 128, "mean_from_the_stack_with_no_layer": -0.376}, "r2SCAN": {"vacuum_step_hafnia_less_silica_eV": -1.233, "slab_gap_eV": 3.997, "highest_filled_state_shares": {"Si": 0.03, "O": 0.94, "Hf": 0.0, "Ca": 0.02, "Sc": 0.0}, "lowest_empty_state_shares": {"Si": 0.02, "O": 0.5, "Hf": 0.3, "Ca": 0.12, "Sc": 0.06}, "threshold_shift_V": -0.55, "largest_force_left_eV_per_angstrom": 0.084, "dopants": {"Ca": {"effective_coordination_number": 4.9, "oxygen_bond_angstrom": 2.36, "share_of_its_oxygens_on_Si": 0.52, "share_of_its_oxygens_on_Hf": 0.68}, "Sc": {"effective_coordination_number": 4.86, "oxygen_bond_angstrom": 2.102, "share_of_its_oxygens_on_Si": 0.42, "share_of_its_oxygens_on_Hf": 0.67}}, "Si_O_Si_bridges": 40, "oxygens_on_one_Si": 16, "O_O_bonds": 0}, "structure_from_the_learned_potentials": {"cell_angstrom": [10.5, 10.5, 29.0], "elements": "Si Si Si O O Si O Si O O O O O Si O Si O Si O O O Si O O Si O O O O O Si Si Si O Si Si O Si O O O O Si O Si O O O O O Si Si O O O Si Si O O O Si O O Si O O O O O O O O O O Hf O Hf Hf Hf O O Hf O O O O O O Hf Hf O Hf Hf O O Hf Hf O O Hf Hf Hf O O O Hf O Hf O Hf Hf O O O O O Hf O O Hf O O O O O O O O O O Hf O O O O O Hf O O Hf O O O Hf O Ca O Ca O O Sc Ca Ca Sc O O O O Ca Ca O", "tags": "01111111100001010101110111110010001100111110011111000000000100001001011121112222112112211221212212122121211122121112112211112121121122212122222111111111111111111", "positions_angstrom": [[6.223, 4.49, 6.723], [5.404, 4.314, 9.536], [9.146, 4.331, 11.865], [7.96, 2.211, 16.018], [1.008, 7.677, 13.959], [2.551, 5.33, 9.942], [1.206, 4.83, 9.248], [8.069, 7.256, 12.463], [2.59, 4.905, 11.514], [4.187, 0.811, 6.072], [7.568, 8.087, 6.174], [6.368, 3.982, 8.251], [7.666, 4.291, 5.975], [3.3, 5.275, 12.96], [9.73, 7.758, 7.655], [6.983, 2.366, 11.279], [4.166, 2.169, 8.267], [1.379, 0.55, 13.719], [9.373, 4.705, 7.91], [0.637, 10.008, 12.761], [6.921, 9.848, 11.011], [4.251, 9.472, 11.284], [4.89, 8.663, 6.528], [0.58, 7.774, 11.29], [0.278, 8.41, 12.76], [5.616, 3.039, 10.578], [9.143, 8.449, 12.837], [6.54, 1.442, 12.536], [3.679, 10.112, 8.366], [10.27, 10.38, 7.383], [7.392, 0.028, 9.626], [9.988, 9.17, 8.397], [6.169, 7.696, 6.983], [6.127, 0.39, 8.548], [6.193, 7.293, 10.098], [6.707, 1.131, 16.075], [9.416, 6.224, 5.626], [9.2, 7.764, 6.12], [9.645, 3.924, 10.358], [3.835, 4.617, 9.224], [5.88, 5.712, 10.179], [7.557, 7.376, 10.945], [1.711, 8.234, 10.223], [8.571, 9.499, 9.074], [10.389, 3.931, 8.922], [6.926, 7.722, 13.528], [7.838, 1.542, 10.145], [7.702, 3.64, 11.921], [2.547, 6.948, 9.71], [2.813, 9.471, 18.745], [9.216, 4.729, 6.279], [3.746, 9.859, 6.746], [6.428, 7.874, 8.607], [5.076, 3.48, 6.118], [2.205, 9.547, 6.205], [0.645, 10.102, 6.05], [0.906, 2.618, 6.38], [0.977, 9.071, 9.017], [0.717, 1.18, 5.578], [4.304, 4.082, 13.431], [3.995, 2.358, 6.646], [5.842, 6.102, 6.685], [2.51, 2.918, 6.254], [4.596, 0.791, 9.029], [4.402, 0.532, 10.625], [0.59, 2.769, 8.0], [10.373, 3.712, 5.703], [2.675, 9.211, 11.093], [10.183, 8.895, 5.354], [2.092, 5.06, 14.16], [4.14, 1.744, 17.961], [3.887, 6.728, 13.015], [9.72, 4.558, 21.823], [2.606, 2.618, 15.592], [6.179, 5.737, 18.83], [2.105, 2.892, 19.249], [0.971, 0.423, 22.116], [6.22, 8.332, 23.213], [2.716, 3.085, 23.216], [6.22, 9.805, 21.824], [1.736, 0.876, 17.386], [9.508, 1.578, 19.497], [6.22, 1.833, 21.631], [7.827, 0.616, 20.032], [5.304, 1.523, 15.355], [4.468, 1.788, 23.588], [0.97, 1.793, 23.588], [6.194, 7.623, 18.068], [5.913, 1.993, 19.262], [9.72, 3.087, 23.216], [2.721, 9.808, 21.83], [8.583, 3.857, 17.207], [6.217, 3.084, 23.215], [10.239, 9.048, 16.127], [0.97, 7.041, 23.589], [9.723, 8.336, 23.217], [3.594, 0.729, 16.264], [2.72, 1.836, 21.63], [4.987, 3.924, 19.38], [4.47, 0.422, 22.115], [4.468, 5.67, 22.109], [9.41, 0.227, 15.871], [6.223, 7.082, 21.626], [4.169, 6.357, 19.21], [7.966, 1.789, 23.587], [9.797, 6.44, 19.373], [2.538, 10.42, 14.646], [2.773, 0.912, 19.383], [7.971, 7.039, 23.582], [0.969, 5.675, 22.113], [3.74, 7.882, 17.744], [0.966, 4.236, 23.642], [9.447, 0.366, 17.838], [2.501, 4.694, 17.439], [1.974, 1.862, 12.975], [4.468, 4.23, 23.637], [1.079, 3.341, 14.171], [4.366, 9.359, 16.381], [9.726, 1.838, 21.632], [2.721, 8.334, 23.215], [4.647, 0.602, 20.079], [10.164, 3.697, 12.911], [9.78, 8.307, 18.92], [7.749, 2.954, 18.852], [7.968, 4.231, 23.638], [7.918, 5.839, 19.898], [9.722, 9.808, 21.829], [6.772, 4.909, 17.126], [10.157, 3.042, 18.291], [6.219, 4.555, 21.823], [1.443, 2.966, 17.266], [1.818, 7.65, 17.276], [4.471, 7.037, 23.582], [2.719, 7.085, 21.629], [9.73, 7.087, 21.63], [7.436, 10.33, 15.256], [7.969, 5.67, 22.111], [9.492, 5.696, 17.541], [2.717, 4.558, 21.827], [7.97, 0.42, 22.116], [4.472, 9.478, 23.64], [7.968, 9.48, 23.641], [0.972, 9.484, 23.646], [2.878, 4.732, 19.366], [4.966, 8.187, 10.648], [7.6, 9.318, 18.778], [1.08, 5.629, 19.924], [4.13, 4.482, 15.704], [0.057, 3.793, 15.893], [0.207, 1.233, 14.691], [6.731, 9.925, 12.917], [4.319, 1.979, 12.773], [6.243, 7.643, 15.738], [0.793, 9.323, 17.988], [4.709, 9.746, 12.825], [8.888, 5.843, 12.466], [6.51, 0.711, 17.636], [0.769, 0.509, 19.935], [3.224, 8.204, 14.409], [0.534, 6.527, 15.829], [4.275, 6.725, 16.133]]}, "structure_after_r2SCAN": {"cell_angstrom": [10.5, 10.5, 29.0], "elements": "Si Si Si O O Si O Si O O O O O Si O Si O Si O O O Si O O Si O O O O O Si Si Si O Si Si O Si O O O O Si O Si O O O O O Si Si O O O Si Si O O O Si O O Si O O O O O O O O O O Hf O Hf Hf Hf O O Hf O O O O O O Hf Hf O Hf Hf O O Hf Hf O O Hf Hf Hf O O O Hf O Hf O Hf Hf O O O O O Hf O O Hf O O O O O O O O O O Hf O O O O O Hf O O Hf O O O Hf O Ca O Ca O O Sc Ca Ca Sc O O O O Ca Ca O", "tags": "01111111100001010101110111110010001100111110011111000000000100001001011121112222112112211221212212122121211122121112112211112121121122212122222111111111111111111", "positions_angstrom": [[6.223, 4.49, 6.723], [5.383, 4.304, 9.516], [9.079, 4.324, 11.794], [7.801, 2.344, 15.752], [1.045, 7.697, 13.874], [2.569, 5.333, 9.891], [1.19, 4.825, 9.279], [8.07, 7.237, 12.412], [2.662, 4.925, 11.458], [4.187, 0.811, 6.072], [7.568, 8.087, 6.174], [6.368, 3.982, 8.251], [7.666, 4.291, 5.975], [3.354, 5.285, 12.91], [9.73, 7.758, 7.655], [6.942, 2.358, 11.253], [4.166, 2.169, 8.267], [1.329, 0.578, 13.488], [9.373, 4.705, 7.91], [0.59, 9.997, 12.578], [6.902, 9.823, 10.988], [4.253, 9.45, 11.248], [4.89, 8.663, 6.528], [0.579, 7.707, 11.231], [0.27, 8.39, 12.683], [5.572, 3.018, 10.545], [9.14, 8.424, 12.781], [6.517, 1.429, 12.502], [3.679, 10.112, 8.366], [10.27, 10.38, 7.383], [7.388, 0.022, 9.622], [9.988, 9.17, 8.397], [6.169, 7.696, 6.983], [6.127, 0.39, 8.548], [6.188, 7.272, 10.083], [6.599, 1.218, 15.802], [9.416, 6.224, 5.626], [9.2, 7.764, 6.12], [9.572, 3.904, 10.302], [3.829, 4.615, 9.142], [5.847, 5.698, 10.176], [7.572, 7.346, 10.892], [1.715, 8.205, 10.189], [8.571, 9.499, 9.074], [10.389, 3.931, 8.922], [6.925, 7.672, 13.476], [7.826, 1.537, 10.144], [7.625, 3.663, 11.878], [2.559, 6.944, 9.63], [2.689, 9.535, 18.508], [9.216, 4.729, 6.279], [3.746, 9.859, 6.746], [6.428, 7.874, 8.607], [5.076, 3.48, 6.118], [2.205, 9.547, 6.205], [0.645, 10.102, 6.05], [0.906, 2.618, 6.38], [0.977, 9.071, 9.017], [0.717, 1.18, 5.578], [4.312, 4.069, 13.406], [3.995, 2.358, 6.646], [5.842, 6.102, 6.685], [2.51, 2.918, 6.254], [4.596, 0.791, 9.029], [4.386, 0.516, 10.616], [0.59, 2.769, 8.0], [10.373, 3.712, 5.703], [2.679, 9.162, 11.084], [10.183, 8.895, 5.354], [2.08, 5.081, 14.028], [4.005, 1.8, 17.738], [3.995, 6.711, 12.978], [9.543, 4.559, 21.55], [2.516, 2.629, 15.414], [6.011, 5.732, 18.657], [1.959, 2.936, 19.01], [0.794, 0.424, 21.842], [6.043, 8.332, 22.939], [2.539, 3.086, 22.942], [6.043, 9.806, 21.55], [1.598, 0.899, 17.155], [9.33, 1.606, 19.234], [6.043, 1.834, 21.357], [7.645, 0.628, 19.742], [5.165, 1.563, 15.123], [4.291, 1.789, 23.315], [0.793, 1.794, 23.315], [6.014, 7.598, 17.842], [5.758, 2.004, 19.007], [9.543, 3.088, 22.942], [2.544, 9.809, 21.556], [8.449, 3.91, 16.974], [6.04, 3.085, 22.941], [10.218, 9.182, 15.875], [0.793, 7.042, 23.315], [9.546, 8.337, 22.944], [3.474, 0.724, 16.08], [2.543, 1.836, 21.356], [4.838, 3.951, 19.086], [4.293, 0.422, 21.841], [4.291, 5.671, 21.835], [9.347, 0.305, 15.608], [6.046, 7.083, 21.353], [4.024, 6.369, 19.074], [7.789, 1.79, 23.313], [9.632, 6.508, 19.1], [2.495, 10.469, 14.415], [2.611, 0.953, 19.161], [7.794, 7.039, 23.308], [0.792, 5.676, 21.839], [3.642, 7.915, 17.571], [0.789, 4.236, 23.368], [9.283, 0.442, 17.567], [2.278, 4.749, 17.199], [1.942, 1.878, 12.74], [4.292, 4.23, 23.363], [1.08, 3.351, 13.96], [4.197, 9.369, 16.207], [9.549, 1.838, 21.358], [2.544, 8.335, 22.942], [4.489, 0.616, 19.819], [10.11, 3.643, 12.777], [9.581, 8.367, 18.645], [7.58, 3.008, 18.596], [7.791, 4.232, 23.364], [7.782, 5.84, 19.635], [9.545, 9.809, 21.555], [6.606, 5.006, 16.858], [9.997, 3.092, 18.066], [6.042, 4.556, 21.55], [1.284, 2.975, 17.045], [1.678, 7.639, 17.208], [4.294, 7.037, 23.308], [2.542, 7.086, 21.355], [9.554, 7.088, 21.356], [7.372, 10.441, 15.007], [7.792, 5.671, 21.837], [9.361, 5.74, 17.271], [2.54, 4.558, 21.553], [7.793, 0.421, 21.842], [4.295, 9.479, 23.366], [7.792, 9.481, 23.367], [0.795, 9.484, 23.372], [2.679, 4.79, 19.122], [4.959, 8.159, 10.627], [7.445, 9.378, 18.371], [0.886, 5.649, 19.668], [4.073, 4.364, 15.664], [-0.029, 3.806, 15.649], [0.171, 1.286, 14.449], [6.708, 9.896, 12.903], [4.304, 1.952, 12.751], [6.2, 7.049, 15.556], [0.668, 9.347, 17.752], [4.701, 9.718, 12.788], [8.875, 5.822, 12.436], [6.374, 0.782, 17.353], [0.599, 0.534, 19.672], [3.252, 8.261, 14.249], [0.707, 6.336, 15.685], [4.078, 6.674, 16.007]]}, "run_times": ["melt and quench of 2 cells with the learned potential PET-MAD, 64 runs (161 atoms): 2,062 to 7,058 s each on 4 vCPUs (AMD EPYC, Intel Xeon).", "r²SCAN relaxation, 128 runs (161 atoms): 92 to 856 s each on 16 vCPUs (AMD EPYC, Intel Xeon).", "HSE06 single point, 4 runs (161 atoms): 427 to 442 s each on 16 vCPUs (AMD EPYC)."]}